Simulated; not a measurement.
{"formula": "PbTiO3", "space_group": "P4mm", "property": "a dopant's or impurity's charge states, levels and formation energy", "of": {"defect": "In on Ti's site"}, "series": ["Guests on Ti's site in PbTiO3 (P4mm)", "In on Ti's site in different crystals"], "results": {"r²SCAN": {"method": {"name": "r²SCAN supercell at one k-point, searched from several starting structures in PBEsol, corrected for its size, and set against HSE06's band edges, with the energies of the states that are stable or nearly so from a larger supercell of 115 atoms", "program": "VASP 6.6.1 for the supercells and the alignment of the band edges, and our DFT code for the host's permittivities, gap in HSE06 and competing phases, with our own scripts for the search, the relaxations and the size correction", "known_error": "As it's run here, 23 levels of single acceptors were 0.20 eV from measured ones on average, or 48% of their mean depth, and mostly too deep. It gave no value for 1 more, which may be the harder ones. The tests of the method as it's run here weren't blind: the calculation, and our rules for which values count, were refined after results on those cases had been seen, though nothing was fitted to them. With earlier builds and no larger supercell, a blind test missed our pass mark on 15 acceptors, whose depths were 0.20 eV from measured ones on average (75% of the mean depth), and mostly too large. Formation energies were checked only for 8 interstitial 3d metals in Si, and were 0.43 eV (16%) from measured ones on average, and mostly too low.", "formation_energies": "They are VASP's, all raised by 0.04 eV, which is our DFT code's difference from it on single points at a charge of −1, each with its own elements. That is because VASP's PAW files here are lighter."}, "values": {"host_band_gap_in_HSE06_eV": 3.06, "stable_charges": [-1], "further_charges_may_be_stable": true, "transition_levels": [], "formation_energy_with_fermi_level_at_valence_band_top_eV": {"-1": 1.58}, "formation_energy_with_fermi_level_in_mid_gap_eV": 0.05, "growth_for_these_energies": {"favours_the_defect": "most", "chemical_potentials_from_elements_at_0_K_eV": {"In": -2.98, "Ti": -8.05}, "in_equilibrium_with": ["O₂ gas at 1000 K and 1 bar", "solid PbO from the Materials Project", "solid In₂O₃ from the Materials Project"]}}, "bader_charges": {"method": "Bader's partition of r²SCAN's density in our DFT code, on VASP's structures and spins, in units of e. They are usually much smaller than formal charges.", "by_the_cell's_charge": {"+1": {"guest": 1.98, "atom_that_it_replaces": 2.28, "nearest_neighbours": [{"element": "O", "count": 5, "mean_charge": -1.23, "in_the_perfect_crystal": -1.25}]}, "−1": {"guest": 1.96, "atom_that_it_replaces": 2.28, "nearest_neighbours": [{"element": "O", "count": 5, "mean_charge": -1.28, "in_the_perfect_crystal": -1.25}]}}}, "second_code": {"method": "Our DFT code repeated the stable states in r²SCAN as single points on VASP's structures and spins, with its own PAW files and its own energies of the elements. It then searched each for a lower electronic state, with the spin free and the atoms held. The structures, the band edges, any change in a larger supercell and any hydrogen-like estimate are taken from the first calculation, so those aren't checked.", "formation_energy_from_the_elements_in_mid_gap": {"VASP_eV": 5.08, "dft_eV": 5.12, "difference_as_percent": 0.8}, "search_by_charge": {"+1": "It found no state more than 0.05 eV lower.", "−1": "It found no state more than 0.05 eV lower."}}}, "HSE06": {"method": {"name": "HSE06 supercell at one k-point, with the atoms relaxed from where r²SCAN left them after a search in PBEsol, and corrected for its size, with r²SCAN's changes of energy in a larger supercell of 115 atoms", "program": "Our DFT code, after the semilocal runs in VASP 6.6.1, with our own scripts for the search, the relaxations and the size correction", "known_error": "As it's run here, 22 levels of single acceptors were 0.12 eV from measured ones on average, or 29% of their mean depth. It gave no value for 2 more, which may be the harder ones. The tests of the method as it's run here weren't blind: the calculation, and our rules for which values count, were refined after results on those cases had been seen, though nothing was fitted to them."}, "values": {"host_band_gap_eV": 3.12, "stable_charges": null, "transition_levels": [{"charges": "+1/-1", "above_valence_band_eV": null, "below_conduction_band_eV": null}]}}, "DD-RSH-CAM": {"method": {"name": "DD-RSH-CAM supercell at one k-point, with the atoms relaxed from where r²SCAN left them after a search in PBEsol, and corrected for its size, with r²SCAN's changes of energy in a larger supercell of 115 atoms", "program": "Our DFT code, after the semilocal runs in VASP 6.6.1, with our own scripts for the search, the relaxations and the size correction", "known_error": "As it's run here, 20 levels of single acceptors were 0.53 eV from measured ones on average, or 122% of their mean depth, and mostly too deep. We count that as a miss. It gave no value for 4 more, which may be the harder ones. The tests of the method as it's run here weren't blind: the calculation, and our rules for which values count, were refined after results on those cases had been seen, though nothing was fitted to them."}, "values": {"host_band_gap_eV": 3.86, "stable_charges": null, "transition_levels": [{"charges": "+1/0", "above_valence_band_eV": null, "below_conduction_band_eV": null}, {"charges": "0/-1", "above_valence_band_eV": 0.48, "below_conduction_band_eV": 3.38}]}}}, "formation_energy_from_the_elements_in_mid_gap": {"about": "The guest comes from its element at 0 K, and any atom that it replaces returns to its own, so no compound limits their chemical potentials. The Fermi level is in the middle of HSE06's gap, and each method has its own lowest charge there. The elements have r²SCAN's structures and magnetic orders in each method, but for weak moments and moves worth under 0.05 eV, and any change that r²SCAN found in a larger supercell is added in each. Unless it's noted otherwise, the r²SCAN and rev-vdW-DF2 values are VASP's, shifted by our DFT code's difference from it on single points in r²SCAN. The HSE06 value comes from the same code and supercells as its levels, with no dispersion forces. The rev-vdW-DF2 value comes from single points in VASP on r²SCAN's structures and spins, at each charge within 0.5 eV of the lowest in r²SCAN. HSE06's and rev-vdW-DF2's formation energies haven't been checked against measurements. HSE06's value rests on elemental Ti, and a hybrid is poorly suited to a metal with partly filled d bands.", "r²SCAN": {"program": "VASP, shifted towards our DFT code", "charge": -1, "energy_eV": 5.12}, "HSE06": {"program": "our DFT code", "charge": -1, "energy_eV": 5.41, "by_charge_with_fermi_level_at_valence_band_top_eV": {"−1": 6.96}}, "rev-vdW-DF2": {"program": "VASP, shifted towards our DFT code", "charge": -1, "energy_eV": 5.14}, "agreement": {"on_the_sign": "they agree", "spread_eV": 0.29, "spread_as_percent_of_the_mean_size": 6}}, "explaining_quantities": {"about": "These are for the first supercell, and the charges that came out stable, except those whose energy is only an estimate. Each functional relaxes from the last one's structure, and stops once it's predicted to gain under 8 meV more (16 in r²SCAN, after its first step), so distances may be a few hundredths of an Å off its own minimum, or still the last one's. One k-point can split bonds that should be equal, by as much as 6% for a soft centre in a narrow gap, and so a splitting of that size doesn't show a real distortion. A guest's move off its site may be false too. Orbitals are Kohn–Sham ones at the supercell's one k-point, which misses the band edges, and count from that functional's own valence-band top with no correction for the cell's charge, so they aren't transition levels. The nearest atoms needn't all be bonded.", "host_band_edges_on_r²SCAN's_structure_with_the_mean_potentials_aligned": {"r²SCAN": {"valence_band_top_eV": 0.0, "conduction_band_bottom_eV": 2.14}, "HSE06": {"valence_band_top_eV": -0.37, "conduction_band_bottom_eV": 2.69}}, "host_static_permittivity_in_r²SCAN_principal_values": [16.8, 52.2, 52.2], "r²SCAN": {"moments_and_shares": "within VASP's atomic spheres", "nearest_atoms_of_the_replaced_atom_Å": {"O": [1.76, 1.97, 1.97, 1.97, 1.97]}, "by_charge": {"+1": {"is_settled": false, "nearest_atoms_Å": {"O": [2.07, 2.1, 2.1, 2.1, 2.11]}, "guest_off_its_site_Å": 0.08, "largest_move_of_a_host_atom_Å": 0.64, "the_cell's_moment_μB": 0, "highest_filled_orbital": {"eV": -0.58, "percent_on_the_guest": 0}, "lowest_empty_orbital": {"eV": 0.7, "percent_on_the_guest": 1}}, "-1": {"nearest_atoms_Å": {"O": [2.04, 2.1, 2.1, 2.1, 2.1]}, "guest_off_its_site_Å": 0.06, "largest_move_of_a_host_atom_Å": 0.34, "the_cell's_moment_μB": 0, "highest_filled_orbital": {"eV": -0.51, "percent_on_the_guest": 0}, "lowest_empty_orbital": {"eV": 2.23, "percent_on_the_guest": 0}}}}, "HSE06": {"moments_and_shares": "Hirshfeld's and Voronoi's, in our DFT code", "nearest_atoms_of_the_replaced_atom_Å": {"O": [1.72, 1.98, 1.98, 1.98, 1.98]}, "by_charge": {"+1": {"is_settled": false, "nearest_atoms_Å": {"O": [2.06, 2.1, 2.11, 2.11, 2.12]}, "guest_off_its_site_Å": 0.1, "largest_move_of_a_host_atom_Å": 0.74, "the_cell's_moment_μB": 0, "highest_filled_orbital": {"eV": -0.61, "percent_on_the_guest": 0}, "lowest_empty_orbital": {"eV": 1.54, "percent_on_the_guest": 1}}, "-1": {"is_settled": false, "nearest_atoms_Å": {"O": [2.04, 2.12, 2.12, 2.12, 2.12]}, "guest_off_its_site_Å": 0.08, "largest_move_of_a_host_atom_Å": 0.39, "the_cell's_moment_μB": 0, "highest_filled_orbital": {"eV": -0.54, "percent_on_the_guest": 0}, "lowest_empty_orbital": {"eV": 3.23, "percent_on_the_guest": 0}}}}, "DD-RSH-CAM": {"moments_and_shares": "Hirshfeld's and Voronoi's, in our DFT code", "nearest_atoms_of_the_replaced_atom_Å": {"O": [1.71, 1.98, 1.98, 1.98, 1.98]}, "by_charge": {"+1": {"is_settled": false, "nearest_atoms_Å": {"O": [2.06, 2.11, 2.11, 2.12, 2.13]}, "guest_off_its_site_Å": 0.11, "largest_move_of_a_host_atom_Å": 0.79, "the_cell's_moment_μB": 0, "highest_filled_orbital": {"eV": -0.6, "percent_on_the_guest": 0}, "lowest_empty_orbital": {"eV": 2.18, "percent_on_the_guest": 2}}, "0": {"is_settled": false, "nearest_atoms_Å": {"O": [2.1, 2.1, 2.1, 2.11]}, "guest_off_its_site_Å": 0.04, "largest_move_of_a_host_atom_Å": 0.43, "the_cell's_moment_μB": 1, "moment_on_the_guest_μB": 0.0, "highest_filled_orbital": {"eV": -0.52, "percent_on_the_guest": 0}, "lowest_empty_orbital": {"eV": 1.42, "percent_on_the_guest": 1}}, "-1": {"is_settled": false, "nearest_atoms_Å": {"O": [2.03, 2.12, 2.12, 2.12, 2.12]}, "guest_off_its_site_Å": 0.08, "largest_move_of_a_host_atom_Å": 0.41, "the_cell's_moment_μB": 0, "highest_filled_orbital": {"eV": -0.53, "percent_on_the_guest": 0}, "lowest_empty_orbital": {"eV": 3.97, "percent_on_the_guest": 0}}}}}, "structure": {"host": {"relaxed_in": "r²SCAN", "relaxed_by": "our DFT code", "cell": {"a": 3.842, "c": 4.483}, "sites": [["Pb", "1a", 0, 0, 0], ["Ti", "1b", 0.5, 0.5, 0.4515], ["O", "1b", 0.5, 0.5, 0.8398], ["O", "2c", 0.5, 0, 0.3487]], "starting_structure": "a measured one from the Crystallography Open Database"}, "defect_in_r²SCAN": {"supercell_vectors_Å": [[7.685, -3.842, 4.483], [3.842, 7.685, -4.483], [-3.842, 7.685, 4.483]], "the_16_nearest_atoms_from_the_guest_by_charge_Å": {"+1, not settled": [["O", 0.38, 0.36, 2.01], ["O", 1.98, -0.05, -0.7], ["O", -0.04, 1.98, -0.7], ["O", -0.01, -2.04, -0.52], ["O", -2.05, 0.0, -0.49], ["O", -0.06, -0.06, -2.7], ["Pb", -2.02, 1.86, -2.0], ["Pb", 1.89, -1.97, -2.03], ["Pb", -1.98, -1.96, -2.01], ["Pb", 1.89, 1.88, -2.2], ["Pb", -1.87, 1.84, 2.48], ["Pb", 1.82, -1.93, 2.53], ["Pb", -2.01, -2.01, 2.42], ["Ti", 0.01, 3.74, -0.04], ["Ti", 3.75, 0.02, -0.02], ["Pb", 1.85, 1.84, 2.73]], "-1": [["O", 0.0, 0.0, 2.04], ["O", -2.01, 0.0, -0.6], ["O", 2.01, 0.0, -0.59], ["O", 0.0, -2.01, -0.6], ["O", 0.0, 2.02, -0.59], ["O", 0.01, 0.01, -2.8], ["Pb", 1.92, 1.93, -2.1], ["Pb", 1.92, -1.93, -2.1], ["Pb", -1.93, 1.93, -2.11], ["Pb", -1.93, -1.93, -2.12], ["Pb", -1.88, 1.88, 2.4], ["Pb", -1.88, -1.89, 2.4], ["Pb", 1.89, -1.89, 2.4], ["Pb", 1.89, 1.89, 2.42], ["Ti", -3.86, 0.0, -0.08], ["Ti", 0.01, 3.86, -0.06]]}}}, "notes": {"on all the methods": ["Charges from +1 to −1 were calculated, in a supercell of 60 atoms whose images lie 9.7 Å apart. There, at one mean-value k-point, away from Γ, VASP relaxed 20 defect structures with PBEsol, and then, with r²SCAN, the best at each charge that the defect held. A relaxation stops, often at its first step in the second functional, once it is predicted to gain under 4 meV more in the first or 8 meV in the second (16 after its first step), and that gain is counted. One that runs out of steps may have up to 50 meV left. The size correction (after Kumagai and Oba) uses a static permittivity of 17 to 52 by axis. Of the structures in PBEsol, 8 began from random distortions, at charges of +1 and −1. Where PBEsol left other forms near the best there, the lowest few were relaxed in r²SCAN too. That stage found no clearly lower state that is counted.", "This In has no valence electron left to give once the defect's charge is −1, so at +1 the further holes are on the host's atoms.", "Only the nearest neighbours are listed, so longer bonds may be left out.", "Every value leaves out spin–orbit coupling, which in r²SCAN narrows the host's gap by 0.02 eV (1%).", "The host was relaxed with its symmetry kept. On a coarser k-mesh that both codes took, VASP's gap with the supercell's PAW files differs from our DFT code's in HSE06 by −0.065 eV (−2.1%), and in DD-RSH-CAM by −0.062 eV (−1.7%). The conduction-band bottom is set by our DFT code's gap, so depths below it from VASP's cells would change by as much against VASP's own.", "DD-RSH-CAM's share of exact exchange comes from the electronic permittivity in r²SCAN, and wasn't made self-consistent. Fitted to the screening in the random-phase approximation on r²SCAN's bands, its inverse range is 1.40 Å⁻¹.", "The search can still miss a lower structure. In 91 settled defects of a random sample, twelve further random starting structures at each charge that they held lowered the least energy at some Fermi level by over 0.1 eV in 11, in r²SCAN's first supercell. The median of those falls was 0.4 eV (17% of the gap), and the largest 1.9 eV. Counting unstable charges too, 27 of 424 states fell by over 0.1 eV. This record's values include no such further random structures.", "To scale any error here, 0.1 eV is 3.3% of this crystal's gap in HSE06. The tests and other runs of ours that the methods' notes cite mostly used earlier builds of the programs."], "on r²SCAN": ["Aligned by the mean electrostatic potential, HSE06's valence-band top lies 0.37 eV below r²SCAN's, and its conduction-band bottom 0.55 eV above r²SCAN's, whose gap is 2.14 eV with the supercell's settings. Unless it is said below, a deep level stays put while those edges move, so its depth changes by that edge's shift.", "With r²SCAN, VASP also relaxed the states that are stable or nearly so in a larger supercell, of 115 atoms whose images lie 12.2 Å apart, and corrected them likewise. That changed their energies by −0.03 eV at +1, −0.22 eV at 0 and +0.01 eV at −1. The results include those changes, while the structures are the first cell's. Any other charge takes the change of the nearest one that was repeated. Counting from the valence-band top, the first cell alone gave (+1/−1) at 0.15 eV. Not all of that is settled.", "At a charge of −1, it has 5 O at 2.04 to 2.10 Å, where Ti had 5 O at 1.74 to 1.98 Å. At a charge of +1, it has 5 O at 2.07 to 2.11 Å, where Ti had 5 O at 1.74 to 1.98 Å.", "At a charge of +1, but for the move of the valence-band top to HSE06's, holes are bound hardly more deeply than in the perfect crystal, if at all, and may lie on the host. So that charge isn't counted. Whether a charge more positive than −1 is stable isn't known, since that turns on an energy that this method can't give.", "These numbers aren't settled, and are only for information. With the Fermi level at the valence-band top, the formation energy came out at 1.24 eV at a charge of +1. Counted from the valence-band top, the runs put the level (+1/−1) at 0.17 eV.", "O₂ is taken as no richer than at 1000 K and 1 bar, and all else is at 0 K. With the Fermi level less than 1.47 eV below the conduction-band bottom its energy is below zero, so it would form until it had pushed the Fermi level back.", "In such a compound of Pb and Ti, HSE06's gap may be too wide as well as too narrow, and the levels' depths err with it. The edges' error also passes into the formation energies of charged states, and of those with a shallow or localised carrier.", "The chemical potentials rest on energies at 0 K in r²SCAN, by our DFT code, of the elements, the host and any competing phases, each relaxed within its symmetry and searched for lower magnetic states in small cells. Those phases were picked from lists of known and predicted crystals by earlier calculations and learned potentials' estimates, so one may have been missed. Unmeasured cells that seem to be only the host with a little of the guest weren't counted.", "Between the charges +1 and −1 this In's Bader charge changes by only 0.02 e, so the carriers that make that difference probably lie mostly on the host's atoms."], "on HSE06": ["Our DFT code then relaxed the perfect cell and three of the defect's structures in HSE06, on the same lattice. The perfect cell's atoms moved by up to 0.04 Å, which gained 0.22 eV, and the defect's structures were given the same moves beforehand. The valence-band top and the gap of 3.12 eV are HSE06's by our DFT code for the crystal's own cell, whose atoms were relaxed likewise, but on a k-mesh and with its symmetry kept. That widened the gap by 0.06 eV.", "The study in r²SCAN has these doubts. At a charge of +1, but for the move of the valence-band top to HSE06's, holes are bound hardly more deeply than in the perfect crystal, if at all, and may lie on the host. So that charge isn't counted. Whether a charge more positive than −1 is stable isn't known, since that turns on an energy that this method can't give. The hybrid started only from its structures, so a level beside a charge of +1 isn't settled here either.", "At each structure's end our DFT code searched for a lower electronic state, with the net spin free. The atoms were held in that search, so it can miss a state that is lower only once they have moved. For the states that count it found none more than 0.03 eV lower.", "With r²SCAN, VASP also relaxed the states that are stable or nearly so in a larger supercell, of 115 atoms whose images lie 12.2 Å apart, and corrected them likewise. That changed their energies by −0.03 eV at +1, −0.22 eV at 0 and +0.01 eV at −1. HSE06 wasn't run in that cell, and its energies at those charges are given the same changes. Any other charge takes the change of the nearest one that was repeated.", "As the Fermi level rises through the gap, the defect's charge seems to go from +1 to −1. (+1/−1) isn't settled, and came out 0.17 eV above the valence-band top and 2.94 eV below the conduction-band bottom. It takes more than one electron at once, but there the charge 0 lies 0.02 eV higher, so near that a negative U isn't shown.", "Counting from the valence-band top, the study from r²SCAN's energies, in HSE06's gap of 3.06 eV on r²SCAN's structure, has (+1/−1) at 0.17 eV. Not all of that study's levels are settled.", "At a charge of −1, it has 5 O at 2.04 to 2.12 Å, where Ti had 5 O at 1.70 to 1.98 Å. At a charge of +1, it has 5 O at 2.06 to 2.12 Å, where Ti had 5 O at 1.70 to 1.98 Å, and one O atom has moved 0.7 Å off its site.", "The defect's own relaxation in HSE06 gained 0.09 eV at +1, 0.07 eV at 0 and 0.03 eV at −1.", "The following capture's numbers are only for information, and aren't settled, since one of its two states isn't counted as stable. At a charge of 0 the defect can capture an electron from the conduction-band bottom, which frees 2.96 eV. Its luminescence isn't settled, since the larger supercell changed its two charges' energies unequally, and gave no relaxation energy that applies to it, so these numbers are only for information. Of that relaxation, 0.26 eV is the correction for the cell's size, mostly for the ions' polarisation beyond it. The motion and its forces are only those within the cell. By the forces that set off that motion, the phonons' mean energy is 49 meV, and so the Huang–Rhys factor is 18. That makes the band 0.49 eV wide at half its height in the cold, and 0.57 eV at 300 K. The two states' parabolas cross 1.2 eV up, which is the classical barrier to capture without light. Any error in HSE06's gap passes into these energies. This capture is at the level (0/−1), 0.15 eV above the valence-band top and 2.96 eV below the conduction-band bottom. That isn't among the levels above, since the state at a charge of 0 misses being stable by 0.02 eV where it comes nearest. In that state, with one unpaired electron and 58% of the atoms' spin on one O and one Pb, it has 5 O at 2.07 to 2.12 Å, where Ti had 5 O at 1.70 to 1.98 Å.", "In such a compound of Pb and Ti, HSE06's gap may be too wide as well as too narrow, and the levels' depths err with it."], "on DD-RSH-CAM": ["Our DFT code then relaxed the perfect cell and three of the defect's structures in DD-RSH-CAM, on the same lattice. The perfect cell's atoms moved by up to 0.05 Å, which gained 0.43 eV, and the defect's structures were given the same moves beforehand. The valence-band top and the gap of 3.86 eV are DD-RSH-CAM's by our DFT code for the crystal's own cell, whose atoms were relaxed likewise, but on a k-mesh and with its symmetry kept. That widened the gap by 0.10 eV. DD-RSH-CAM's share of exact exchange falls from 100% at short range to 17% at long range, which is the inverse of the crystal's electronic permittivity, and is half way between at 0.3 Å. Where a band edge is made of d levels whose shell isn't full, DD-RSH-CAM's gap can be far too wide: by 1 to 3 eV in the monoxides from MnO to NiO (Liu et al., 2020, J. Phys.: Condens. Matter 32, 015502). In our tests it is 0.7 eV too wide in TiO₂, whose shell is empty, and in LiCoO₂, whose cobalt has no moment, it is 6.5 eV where HSE06 gives 4.2.", "The study in r²SCAN has these doubts. At a charge of +1, but for the move of the valence-band top to HSE06's, holes are bound hardly more deeply than in the perfect crystal, if at all, and may lie on the host. So that charge isn't counted. Whether a charge more positive than −1 is stable isn't known, since that turns on an energy that this method can't give. The hybrid started only from its structures, so a level beside a charge of +1 isn't settled here either.", "At each structure's end our DFT code searched for a lower electronic state, with the net spin free. The atoms were held in that search, so it can miss a state that is lower only once they have moved. For the states that count it found none more than 0.03 eV lower.", "With r²SCAN, VASP also relaxed the states that are stable or nearly so in a larger supercell, of 115 atoms whose images lie 12.2 Å apart, and corrected them likewise. That changed their energies by −0.03 eV at +1, −0.22 eV at 0 and +0.01 eV at −1. DD-RSH-CAM wasn't run in that cell, and its energies at those charges are given the same changes. Any other charge takes the change of the nearest one that was repeated.", "As the Fermi level rises through the gap, the defect's charge seems to go from +1 to 0, then −1. (+1/0) isn't settled, and came out 0.43 eV above the valence-band top and 3.43 eV below the conduction-band bottom. (0/−1) lies 0.48 eV above the valence-band top and 3.38 eV below the conduction-band bottom.", "Counting from the valence-band top, the study from r²SCAN's energies, in HSE06's gap of 3.1 eV, has (+1/−1) at 0.17 eV. That puts (+1/−1) 2.89 eV below HSE06's conduction-band bottom. Not all of that study's levels are settled.", "At a charge of −1, it has 5 O at 2.03 to 2.12 Å, where Ti had 5 O at 1.69 to 1.98 Å. At a charge of +1, it has 5 O at 2.06 to 2.13 Å, where Ti had 5 O at 1.69 to 1.98 Å, and one O atom has moved 0.8 Å off its site.", "The defect's own relaxation in DD-RSH-CAM gained 0.17 eV at +1, 0.09 eV at 0 and 0.06 eV at −1.", "At a charge of 0 the defect can capture an electron from the conduction-band bottom, which frees 3.38 eV. Its luminescence isn't settled, since the larger supercell changed its two charges' energies unequally, and gave no relaxation energy that applies to it. The atoms then move, by 3.7 amu^½ Å in mass-weighted distance. Any error in DD-RSH-CAM's gap passes into these energies.", "The search can miss holes that are trapped on separate anions, and the hybrid was given a further start for them only where its notes say so, on one choice of atoms. So a state with several holes may lie lower than any here, by some tenths of an eV or more, which would move or add levels on the valence band's side."]}, "run_times": ["HSE06 single point, with a search for lower states, in our DFT code, 2 runs (60 atoms): 94 to 396 s each on 8 vCPUs (AMD EPYC).", "HSE06 relaxation, with a search for lower states, in our DFT code, 4 runs (60 atoms): 192 to 971 s each on 8 vCPUs (AMD EPYC, Intel Xeon).", "HSE06 band edges of the host in our DFT code (5 atoms): 8 s on 16 vCPUs (AMD EPYC).", "HSE06 relaxation of the host's own cell in our DFT code (5 atoms): 46 s on 8 vCPUs (Intel Xeon).", "HSE06 band edges of the host in our DFT code (5 atoms): 23 s on 8 vCPUs (Intel Xeon).", "DD-RSH-CAM single point, with a search for lower states, in our DFT code, 2 runs (60 atoms): 148 to 433 s each on 8 vCPUs (AMD EPYC).", "DD-RSH-CAM relaxation, with a search for lower states, in our DFT code, 4 runs (60 atoms): 430 to 1,804 s each on 8 vCPUs (AMD EPYC, Intel Xeon).", "DD-RSH-CAM band edges of the host in our DFT code (5 atoms): 13 s on 16 vCPUs (AMD EPYC).", "DD-RSH-CAM relaxation of the host's own cell in our DFT code (5 atoms): 74 s on 8 vCPUs (Intel Xeon).", "DD-RSH-CAM band edges of the host in our DFT code (5 atoms): 29 s on 8 vCPUs (AMD EPYC).", "HSE06 single point of a reference in our DFT code, 2 runs (1 to 2 atoms): 26 to 37 s each on 8 vCPUs (AMD EPYC).", "r²SCAN single point, with a search for lower states, in our DFT code, 3 runs (60 atoms): 36 to 57 s each on 8 vCPUs (AMD EPYC, Intel Xeon).", "r²SCAN single point of a reference in our DFT code, 2 runs (1 to 2 atoms): 4 to 6 s each on 8 vCPUs (AMD EPYC)."]}